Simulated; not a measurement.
{"formula": "Ta2VCo9", "space_group": "P4/mmm", "property": "orbital make-up of the electronic states", "method": {"name": "r²SCAN, with Löwdin's projections of the states", "program": "our DFT code", "known_error": "In our tests on 61 crystals, our DFT code and VASP agreed within 0.05 eV on a centre and 1 point on a share nine times in ten, but another choice of orbitals often changes a share by 10 to 60% of itself, and typically moves a centre by 0.1 eV, or by 0.3 for an early metal's d and 0.7 for a metal's p."}, "notes": ["Our DFT code projects the states on free atoms' orbitals, made orthogonal by Löwdin's method, and our own script averages over energy, so counts and shares are approximate.", "A shell's centre is the mean energy of the middle 80% of its filled states, over all its element's atoms, and its marks are the means around their 10% and 90% points. Its count includes its share of the bonds, so a formally empty shell has one too.", "Energies are from the Fermi level, and states are counted down to −12 eV, or −17 for Ta 5d and V 3d. A shell may have gaps between its marks, so its centre is a mean and needn't be a level. Weight in a distant band can pull a mark far out, and the centre too.", "Densities of states are of both spins, and are converged to about 5%, except beside narrow peaks and in dips. Those at the Fermi level are averaged over about 0.1 eV, so beside a steep edge they take in its tail.", "The rest of the states lies in shells that aren't named, such as most elements' outer s, or in no orbital, as between the atoms. Most metals' empty p shells aren't projected on, so their neighbours' counts and shares take in part of that weight.", "These states are calculated without spin–orbit coupling, which would split Ta 5d.", "The remaining notes are on the crystal's structure and ground state.", "r²SCAN puts the magnetic metals Cr, Fe and Co too low in energy beside many of their compounds, so one that has been made can seem unstable, most of all where that element is among its competing phases.", "r²SCAN can give a metal moments that are too large, or that the real one lacks, and can choose the wrong order."], "values": {"filled_shells": {"Ta 5d": {"electrons_per_atom": 4.1, "centre_eV": -3.42, "lower_mark_eV": -5.2, "upper_mark_eV": -1.3}, "V 3d": {"electrons_per_atom": 3.9, "centre_eV": -2.79, "lower_mark_eV": -4.8, "upper_mark_eV": -0.9}, "Co 3d": {"electrons_per_atom": 7.9, "centre_eV": -2.18, "lower_mark_eV": -4.2, "upper_mark_eV": -0.6}}, "states_at_the_fermi_level_per_eV_per_atom": 0.56, "mean_states_per_eV_per_atom_in_ranges_from_the_fermi_level": {"−1.5 to 0 eV": 1.49, "−0.3 to 0 eV": 0.78, "0 to 0.3 eV": 0.42, "0 to 1.5 eV": 1.02}, "shares_at_the_fermi_level_percent": {"Co 3d": 87, "V 3d": 3, "Ta 5d": 3, "the rest": 7}, "states_at_the_fermi_level_per_eV_per_atom_of_its_element": {"Ta 5d": 0.091, "V 3d": 0.22, "Co 3d": 0.65}}, "structure": {"cell": {"a": 3.595, "c": 10.704}, "sites": [["Ta", "2g", 0, 0, 0.3318], ["V", "1a", 0, 0, 0], ["Co", "1c", 0.5, 0.5, 0], ["Co", "2e", 0, 0.5, 0.5], ["Co", "2h", 0.5, 0.5, 0.3286], ["Co", "4i", 0, 0.5, 0.1569]], "relaxed_in": "r²SCAN", "starting_structure": "a calculated one from the Alexandria database"}, "ground_state": {"method": "r²SCAN", "program": "our DFT code", "energy_above_hull_meV_per_atom": 33, "magnetic_order": "ferrimagnetic"}, "notes_on_the_results": {"notes": ["Within 1.5 eV of the Fermi level the density of states, per eV and atom and averaged over about 0.1 eV, is highest (2.08) at +1.20 eV. Within 1.5 eV of the Fermi level it is lowest (0.34) at +0.30 eV."]}, "run_times": {"this_property": ["Our DFT code, r²SCAN single point with density of states (12 atoms, 400 k-points, 1,944-point k-mesh for the density of states, spin-polarised): 78 s on 16 vCPUs (AMD EPYC)."]}}